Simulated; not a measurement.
{"guest": "As", "face": "RhAl(110)", "about": "As in place of Al, from the face inwards. That bears on whether it gathers at the face of a growing film of RhAl, or is buried in it. The face was cut from the crystal with a = 2.99 Å, with Al and Rh outermost.", "method": "Plane-wave PAW DFT in VASP 6.6.1, with its usual datasets at 450 eV. rev-vdW-DF2 made the structures, from the proposals of the learned potential PET-MAD. RPBE, BEEF-vdW and r²SCAN+rVV10 are single points on those, with all lengths scaled to each one's own lattice. The face is an ideal one, in a small cell with no other defect, and energies are electronic unless they say otherwise. The slab is Al36Rh36, 10.7 Å thick with its lowest 24 atoms held, in a cell of 0.76 nm² by 24.1 Å. Its k-mesh is 3×3 for structures and 4×4 shifted for energies, which are extrapolated from a Gaussian smearing of 0.2 eV, and have a dipole correction. The slab's runs have no spin, and each state was tested for a magnet from one start in rev-vdW-DF2. Against rev-vdW-DF2's, lengths are +1.1% in RPBE, +0.7% in BEEF-vdW, -0.5% in r²SCAN+rVV10. The guest is counted from AsH3 less 3/2 H2, in the gas, and the atom that it replaces from solid Al, which needn't be in equilibrium with this compound.", "search": "One Al atom was replaced in each of 3 of its planes. At each site, PET-MAD relaxed 32 starts up to 1.5 Å off the site, and DFT the lowest one or two that stayed within 2.4 Å of it and left the other atoms on theirs. Any structure in which whole planes of the film had slid was set aside, even if lower, since these values are for the unfaulted film. The guest may be lower between the atoms, on top of the face, or where a neighbour has filled the site, none of which is sought here, and nor is any barrier.", "known_errors": ["Our check against measurements, mostly quoted ones, had only lone atoms in pure metals, with no halogen and only two on a lattice site. It added the interstitials' zero-point energies. For the deepest H's energy against the enthalpy of solution in the bulk, in 14 cases (H), rev-vdW-DF2 was off by a mean 0.11 eV (24% of their mean size), and by 21% in the changes between them, which met our mark. The first figure is 42% in RPBE, 52% in BEEF-vdW and 23% in r²SCAN+rVV10. For the face's state against the deepest, beside the enthalpy of segregation, in 15 cases (C, S, Si and H), rev-vdW-DF2 was off by a mean 0.29 eV (23% of their mean size), and by 56% in the changes between them, which missed our mark. The first figure is 25% in RPBE, 25% in BEEF-vdW and 30% in r²SCAN+rVV10. Those on a lattice site were off by 0.70 eV (50%) and 0.75 eV (79%), against measurements that we had marked beforehand as weak.", "In random samples, the differences between a case's states and tops moved by a mean 0.01 eV (1% of their mean size) and at most 0.10 eV, in 174 cases, with two more k-points each way in rev-vdW-DF2. Lone atoms' formation energies then moved by a mean 0.01 eV (1% of their mean size) and at most 0.14 eV, in 171 cases. The Bader charges' grid wasn't tested.", "Our DFT code, a second code with its own datasets, differed on the energies between states and tops by a mean 0.02 eV (1% of their mean size) and at most 0.14 eV, in 122 cases, and in r²SCAN+rVV10 by a mean 0.02 eV (1% of their mean size) and at most 0.15 eV, in 122 cases. It didn't repeat the formation energies.", "On lattice sites, a larger slab moved those differences in rev-vdW-DF2 by a mean 0.11 eV (13% of their mean size) and at most 0.53 eV, in 18 cases, and the formation energies by a mean 0.09 eV (5% of their mean size) and at most 0.59 eV, in 20 cases.", "Between the atoms, a larger slab moved those differences in rev-vdW-DF2 by a mean 0.08 eV (4% of their mean size) and at most 0.37 eV, in 9 cases, and the formation energies by a mean 0.05 eV (4% of their mean size) and at most 0.20 eV, in 9 cases.", "With three times the starts, on the same potential, 1 of 119 states and 1 of 15 tops were new or over 0.05 eV lower."], "sites": [{"site_under_the_outermost_atoms_Å": 0.0, "the_guest_lies": "in the site", "formation_energy_eV": {"rev-vdW-DF2": -0.34, "RPBE": 0.09, "BEEF-vdW": -0.24, "r²SCAN+rVV10": -0.18, "range": "0.43 eV, 202% of their mean size", "signs": "differ"}, "energy_over_that_at_4.3_Å_eV": {"rev-vdW-DF2": -2.11, "RPBE": -2.13, "BEEF-vdW": -2.17, "r²SCAN+rVV10": -2.35, "range": "0.24 eV, 11% of their mean size", "signs": "agree"}, "in_rev-vdW-DF2": {"move_off_the_site_Å": 0.29, "height_over_the_clean_face's_outermost_atoms_Å": 0.29, "nearest_neighbours_Å": {"Rh": [2.58, 2.58, 2.59, 2.59, 2.95, 2.95], "Al": [3.02, 3.02]}, "bader_charge_e": -0.05, "largest_move_of_a_film_atom_Å": 0.07, "it_and_its_neighbours_Å": "As 0.00 0.00 0.29; Rh -2.44 0.66 -0.20; Rh 2.44 -0.66 -0.20; Rh -1.50 -2.06 -0.20; Rh 1.50 2.06 -0.20; Rh 0.49 -1.40 -2.26; Rh -0.49 1.40 -2.26; Al 1.00 -2.83 -0.04; Al -1.00 2.83 -0.05"}}, {"site_under_the_outermost_atoms_Å": 2.2, "the_guest_lies": "in the site", "formation_energy_eV": {"rev-vdW-DF2": 1.2, "RPBE": 1.71, "BEEF-vdW": 1.4, "r²SCAN+rVV10": 1.56, "range": "0.51 eV, 35% of their mean size", "signs": "agree"}, "energy_over_that_at_4.3_Å_eV": {"rev-vdW-DF2": -0.57, "RPBE": -0.52, "BEEF-vdW": -0.52, "r²SCAN+rVV10": -0.61, "range": "0.09 eV, 16% of their mean size", "signs": "agree"}, "in_rev-vdW-DF2": {"move_off_the_site_Å": 0.06, "height_over_the_clean_face's_outermost_atoms_Å": -2.12, "nearest_neighbours_Å": {"Rh": [2.43, 2.43, 2.56, 2.56, 2.57, 2.57, 2.65, 2.65]}, "bader_charge_e": 0.18, "largest_move_of_a_film_atom_Å": 0.17, "it_and_its_neighbours_Å": "As 0.00 0.00 -2.12; Rh -0.49 1.40 -0.20; Rh 0.49 -1.40 -0.20; Rh -2.46 0.70 -2.27; Rh 2.46 -0.70 -2.27; Rh -1.48 -2.09 -2.27; Rh 1.48 2.09 -2.27; Rh 0.49 -1.39 -4.32; Rh -0.49 1.40 -4.32"}}, {"site_under_the_outermost_atoms_Å": 4.3, "the_guest_lies": "in the site", "formation_energy_eV": {"rev-vdW-DF2": 1.77, "RPBE": 2.23, "BEEF-vdW": 1.93, "r²SCAN+rVV10": 2.17, "range": "0.46 eV, 23% of their mean size", "signs": "agree"}, "in_rev-vdW-DF2": {"move_off_the_site_Å": 0.01, "height_over_the_clean_face's_outermost_atoms_Å": -4.3, "nearest_neighbours_Å": {"Rh": [2.5, 2.5, 2.57, 2.57, 2.57, 2.57, 2.57, 2.57], "Al": [3.04, 3.04]}, "bader_charge_e": 0.14, "largest_move_of_a_film_atom_Å": 0.08, "it_and_its_neighbours_Å": "As 0.00 0.00 -4.30; Rh -0.49 1.39 -2.28; Rh 0.49 -1.39 -2.28; Rh 2.47 -0.70 -4.33; Rh -2.47 0.70 -4.33; Rh 1.48 2.10 -4.33; Rh -1.48 -2.10 -4.33; Rh 0.49 -1.39 -6.40; Rh -0.49 1.39 -6.40; Al 1.01 -2.87 -4.30; Al -1.01 2.87 -4.30"}}], "run_times": ["rev-vdW-DF2 single points on a crystal at several volumes in VASP, 2 runs (1 to 2 atoms): 364 to 419 s each on 16 vCPUs (AMD EPYC).", "RPBE single points on a crystal at several volumes in VASP, 2 runs (1 to 2 atoms): 19 to 27 s each on 16 vCPUs (AMD EPYC).", "BEEF-vdW single points on a crystal at several volumes in VASP, 2 runs (1 to 2 atoms): 347 to 402 s each on 16 vCPUs (AMD EPYC).", "r²SCAN+rVV10 single points on a crystal at several volumes in VASP, 2 runs (1 to 2 atoms): 100 to 111 s each on 16 vCPUs (AMD EPYC).", "a search with the learned potential PET-MAD, 4 runs (72 atoms): 47 to 67 s each on 16 vCPUs (AMD EPYC).", "rev-vdW-DF2 relaxation of a slab in VASP, with the learned potential PET-MAD choosing the steps, 5 runs (72 atoms): 754 to 1,335 s each on 16 vCPUs (AMD EPYC).", "rev-vdW-DF2 single point on a slab in VASP, with Bader's charges by critic2, 4 runs (72 atoms): 408 to 745 s each on 16 vCPUs (AMD EPYC).", "RPBE, BEEF-vdW and r²SCAN+rVV10 single points on a slab in VASP, 4 runs (72 atoms): 3,201 to 4,109 s each on 16 vCPUs (AMD EPYC).", "rev-vdW-DF2 test for spin in VASP, 4 runs (72 atoms): 1,850 to 15,118 s each on 16 vCPUs (AMD EPYC, Intel Xeon).", "rev-vdW-DF2 relaxation of a molecule, and its single points in four functionals, in VASP, 2 runs (2 to 4 atoms): 132 to 254 s each on 16 vCPUs (AMD EPYC)."]}